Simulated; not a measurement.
{"formula": "KPt4B4", "space_group": "I4/m", "property": "orbital make-up of the electronic states", "method": {"name": "r²SCAN, with Löwdin's projections of the states", "program": "our DFT code", "known_error": "In our tests on 61 crystals, our DFT code and VASP agreed within 0.05 eV on a centre and 1 point on a share nine times in ten, but another choice of orbitals often changes a share by 10 to 60% of itself, and typically moves a centre by 0.1 eV, or by 0.3 for an early metal's d and 0.7 for a metal's p."}, "notes": ["Our DFT code projects the states on free atoms' orbitals, made orthogonal by Löwdin's method, and our own script averages over energy, so counts and shares are approximate.", "A shell's centre is the mean energy of the middle 80% of its filled states, over all its element's atoms, and its marks are the means around their 10% and 90% points. Its count includes its share of the bonds, so a formally empty shell has one too.", "Energies are from the Fermi level, and states are counted down to −12 eV, or −17 for K 3p and B 2p. A shell may have gaps between its marks, so its centre is a mean and needn't be a level. Weight in a distant band can pull a mark far out, and the centre too.", "Densities of states are of both spins, and are converged to about 5%, except beside narrow peaks and in dips. Those at the Fermi level are averaged over about 0.1 eV, so beside a steep edge they take in its tail.", "The empty d shell of K isn't projected on, though those of Ca, Sr and Ba are. So the other atoms' figures take in part of that weight, and can read up to about a fifth higher than they would beside one of those three.", "The rest of the states lies in shells that aren't named, such as most elements' outer s, or in no orbital, as between the atoms. Most metals' empty p shells aren't projected on, so their neighbours' counts and shares take in part of that weight.", "These states are calculated without spin–orbit coupling, which would split Pt 5d."], "structure": {"cell": {"a": 8.53, "c": 3.416}, "sites": [["K", "2a", 0, 0, 0], ["Pt", "8h", 0.1678, 0.42, 0], ["B", "8h", 0.2269, 0.6813, 0]], "relaxed_in": "r²SCAN", "starting_structure": "a calculated one from the Alexandria database"}, "values": {"filled_shells": {"K 3p": {"electrons_per_atom": 6.0, "centre_eV": -13.95, "lower_mark_eV": -14.2, "upper_mark_eV": -13.5}, "Pt 5d": {"electrons_per_atom": 8.7, "centre_eV": -4.51, "lower_mark_eV": -7.5, "upper_mark_eV": -2.2}, "B 2p": {"electrons_per_atom": 2.5, "centre_eV": -5.0, "lower_mark_eV": -9.2, "upper_mark_eV": -0.9}}, "states_at_the_fermi_level_per_eV_per_atom": 0.31, "mean_states_per_eV_per_atom_in_ranges_from_the_fermi_level": {"−1.5 to 0 eV": 0.31, "−0.3 to 0 eV": 0.33, "0 to 0.3 eV": 0.25, "0 to 1.5 eV": 0.27}, "shares_at_the_fermi_level_percent": {"Pt 5d": 39, "B 2p": 38, "the rest": 23}, "states_at_the_fermi_level_per_eV_per_atom_of_its_element": {"Pt 5d": 0.27, "B 2p": 0.27}}, "ground_state": {"method": "r²SCAN", "program": "our DFT code", "energy_above_hull_meV_per_atom": 83, "magnetic_order": "none"}, "notes_on_the_results": {"notes": ["Within 1.5 eV of the Fermi level the density of states, per eV and atom and averaged over about 0.1 eV, is highest (0.37) at +1.20 eV. Within 1.5 eV of the Fermi level it is lowest (0.18) at +0.35 eV."]}, "run_times": {"this_property": ["Our DFT code, r²SCAN single point with density of states (9 atoms, 11×11×11 k-mesh, 21×21×21 k-mesh for the density of states): 49 s on 16 vCPUs (Intel Xeon)."]}}